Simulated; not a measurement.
{"formula": "K3In2Bi2", "space_group": "Immm", "property": "relaxed structure and formation energy", "method": {"name": "r²SCAN+rVV10", "program": "dft"}, "notes": ["A learned potential took the relaxation's first steps, and DFT finished it. No distortion of lower symmetry was looked for, except any that an order of spins or orbitals brings, so the crystal may be unstable against one.", "The values with spin–orbit coupling rest on a further run, with no atom moved. All the others leave it out.", "The hull is built from a list of measured and predicted phases of these elements, in the same method. Most of those were relaxed by a learned potential and then loosely by DFT, which in a few left the potential's cell as it was.", "Without spin–orbit coupling, which lowers free atoms of Tl, Pb, Bi and Po, the cohesive energy is too high.", "The states at the Fermi level are averaged over about 0.1 eV.", "A label such as K1 counts that element's sites, in the structure's order.", "The formation energy is relative to bcc K, fcc In and rhombohedral Bi.", "Our list of phases has no other structure of this formula, so none was compared."], "values": {"formation_energy_eV_per_atom": -0.416, "energy_above_hull_meV_per_atom": 32, "cohesive_energy_eV_per_atom": 2.3, "band_gap_eV": 0.0, "states_at_fermi_level_per_eV_per_atom": 0.23, "unenhanced_sommerfeld_coefficient_mJ_per_K2_per_mol_of_atoms": 0.54, "density_g_per_cm3": 4.66, "volume_Å3_per_atom": 38.92, "magnetic_order": "none", "formation_energy_with_spin_orbit_eV_per_atom": -0.415, "band_gap_with_spin_orbit_eV": 0.0, "states_at_fermi_level_with_spin_orbit_per_eV_per_atom": 0.24, "dimensions_of_bonding": 3, "is_polar": false, "nearest_neighbours_Å": {"In–In": 2.73, "In–Bi": 2.89, "K–Bi": 3.67, "K–In": 3.76}, "neighbours": {"K1": "8 In at 3.84 Å, 4 Bi at 4.10 Å and 6 K (4 at 4.58 and 2 at 4.67 Å)", "K2": "5 Bi (1 at 3.67 and 4 at 3.70 Å), 2 In at 3.76 Å and 8 K (4 at 4.55, 2 at 4.58 and 2 at 4.67 Å)", "In": "1 In at 2.73 Å, 2 Bi at 2.89 Å and 6 K (2 at 3.76 and 4 at 3.84 Å)", "Bi": "2 In at 2.89 Å (108° apart) and 7 K (1 at 3.67, 4 at 3.70 and 2 at 4.10 Å)"}, "lowest_mixture_of_other_formulas": [{"formula": "K11In6Bi9", "space_group": "P-1", "share_of_atoms": 0.639, "formation_energy_eV_per_atom": -0.475, "structure_is_from": "the Materials Project"}, {"formula": "K6InBi3", "space_group": "P-1", "share_of_atoms": 0.215, "formation_energy_eV_per_atom": -0.508, "structure_is_by_analogy": true}, {"formula": "KIn4", "space_group": "I4/mmm", "share_of_atoms": 0.146, "formation_energy_eV_per_atom": -0.237, "structure_is_from": "the Materials Project"}], "energy_above_that_mixture_meV_per_atom": 32}, "structure": {"cell": {"a": 4.669, "b": 5.462, "c": 21.366}, "sites": [["K", "2a", 0, 0, 0], ["K", "4j", 0.5, 0, 0.1846], ["In", "4i", 0, 0, 0.436], ["Bi", "4j", 0.5, 0, 0.3566]], "relaxed_in": "r²SCAN+rVV10", "before_relaxation": {"source": "a calculated one from the Alexandria database", "space_group": "Immm", "cell": {"a": 4.767, "b": 5.57, "c": 21.747}, "sites": [["K", "2a", 0, 0, 0], ["K", "4j", 0.5, 0, 0.1846], ["In", "4i", 0, 0, 0.4358], ["Bi", "4j", 0.5, 0, 0.3571]]}}, "notes_on_the_results": {"notes": ["The relaxed crystal is itself among the listed phases, one from Alexandria.", "No moments survive from a start with parallel spins. The first, coarse run had moments, which died in the relaxation."], "on_the_method": {"known_error": "On compounds with a large volume per atom in our tests, it missed measured formation enthalpies by 0.06 eV per atom and volumes by 1.7% on average. Its competing phases and elements may have used any of our builds. Put on one zero, their energies agreed within 0.13 meV per atom in nine of ten, but about one magnetic run in fifty ended in another state."}}, "run_times": {"relaxation_and_ground_state": ["The learned potential PET-MAD, first guess at the structure, which DFT may not use (7 atoms): 15 s on 4 vCPUs (AMD EPYC).", "r²SCAN+rVV10 single point, 3 runs (7 atoms): from 12 s (48 k-points, spin-polarised) to 20 s (128 k-points, spin-polarised, light settings) on 4 vCPUs (Intel Xeon), summing to 47 s.", "r²SCAN+rVV10 relaxation, 2 runs (7 atoms): 10 s (128 k-points, spin-polarised, 7 steps) and 10 s (392 k-points, 4 steps) on 16 vCPUs.", "r²SCAN+rVV10 single point with band energies (7 atoms, 160 k-points, bands at 157 k-points): 11 s on 16 vCPUs (Intel Xeon).", "r²SCAN+rVV10 single point with density of states (7 atoms, 64 k-points, 512-point k-mesh for the density of states): 6 s on 16 vCPUs (AMD EPYC).", "r²SCAN+rVV10+SOC single point with density of states (7 atoms, 64 k-points, 512-point k-mesh for the density of states): 23 s on 16 vCPUs (Intel Xeon).", "Together these used 20 vCPU-minutes."]}}